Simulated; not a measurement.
{"formula": "PbMoO4", "space_group": "I4_1/a", "property": "each d shell's own U and V, and the gap and moments with them", "method": {"name": "linear response for U and V in r²SCAN, starting from the crystal as relaxed in r²SCAN", "program": "dft", "settings": {"element": "Mo"}, "run_in": "r²SCAN+U+V", "as_run": ["The DFT code calculated U and V by linear response in r²SCAN, without spin and with no atom moved, and repeated that until they were self-consistent."], "by_quantity": ["band gap: r²SCAN with its own U and V"], "in_general": "U, the repulsion within a d shell, and V, that with the ligands' p shells, come from their occupations' response to shifted levels, self-consistently in r²SCAN, on the ground state's structure and magnetic order. A U belongs to its functional and orbitals, here the 2+ ions'. Gaps missed measured ones by 0.4 eV on average in chlorides, bromides and chalcogenides, and 1 in oxides. MnF₂'s is over 3 eV too narrow. The DFT code calculates the states, their responses and each U and V. Our own scripts take means, gaps and orbitals' shares from its outputs, and the middle of any V that it gives only as a range.", "caveats": ["U and V are calculated, but the orbitals on which they act were chosen here partly for giving gaps nearer to some measured ones, perhaps including this crystal's."]}, "notes": ["The DFT code calculated U and V by linear response in r²SCAN, without spin and with no atom moved, and repeated that until they were self-consistent."], "structure": {"origin_choice": 2, "cell": {"a": 5.455, "c": 12.067}, "sites": [["Pb", "4a", 0, 0.25, 0.125], ["Mo", "4b", 0, 0.25, 0.625], ["O", "16f", 0.1385, 0.0165, 0.7063]], "relaxed_in": "r²SCAN", "starting_structure": "a measured one from the Crystallography Open Database"}, "values": {"mean_U_by_linear_response_in_r²SCAN_in_eV": 4.15, "mean_V_to_the_ligands_by_linear_response_in_r²SCAN_in_eV": 1.26, "band_gap_by_r²SCAN+U+V_in_eV": 3.56, "band_gap_by_r²SCAN+U_with_its_own_U_and_no_V_in_eV": 3.14, "largest_moment_of_an_atom_by_r²SCAN+U+V_in_μB": 0}, "notes_on_the_results": {"notes": ["U: Mo 4.15 eV. V: Mo–O 1.26 eV at 1.78 Å.", "Raising the d levels of one Mo atom drives electrons out of its shell at 0.428 per eV with the potential held, and at 0.161 once the other electrons have responded. U is roughly the difference of those two rates' reciprocals.", "Occupations of the natural d orbitals, out of 1: Mo, 3.79 electrons, 0.39 × 3, 0.36 × 2 of each spin.", "Band gap: U and V give 3.56 eV, the same U alone gives 3.14 eV, and plain r²SCAN gives 2.99 eV.", "Within 0.3 eV of the k-mesh's band edges, the valence band is 71% O p and 28% other orbitals, and the conduction band 52% Mo d, 19% O p and 29% other orbitals. Here d is counted on the 2+ ions' orbitals, and the other orbitals are all the rest, such as s bands and the other cations' empty shells."]}, "run_times": {"this_calculation": ["r²SCAN+U+V self-consistent Hubbard parameters by DFPT with ground states and bands (12 atoms, 9 k-points, 9-point q-mesh): 89 s on 16 vCPUs (AMD EPYC)."]}}